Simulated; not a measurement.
{"formula": "Ba2SmInSe5", "space_group": "Cmc2_1", "property": "relaxed structure and ground state", "method": {"name": "r²SCAN+D4", "program": "our DFT code", "in_general": "The crystal is relaxed with density functional theory in our DFT code, a plane-wave PAW code, using r²SCAN+D4, with spin. That is r²SCAN, a meta-GGA functional, with the D4 correction for dispersion forces. DFT starts from a learned potential's guess (PET-MAD or PET-OMat) where that lies near the starting structure, and from the starting structure too where the guess goes far. A few collinear magnetic orders are tried wherever a moment survives, and the relaxation keeps the starting symmetry unless such an order lowers it. All this is at 0 K, for perfectly ordered crystals, without zero-point energy, spin–orbit coupling or a Hubbard U. D4 adds an attraction between pairs of atoms, whose strength goes by their elements, their numbers of neighbours and their estimated charges, and a term for triples. For many elements the pairs' strength can change abruptly with the number of neighbours, which put steps of up to 40 meV per atom in the energies of their measured crystals as we scaled the cells. Such steps turned up with Be, Na, Mg, K, Ca, Cr, Mn, Fe, Co, Ni, Rb, Sr, Tc, Ru, Pd, In, Sn, Cs, Ba, Eu, Re, Os, Tl and Pb, though seldom with some of them. Smaller ones, of up to about 7 meV per atom, also turned up with some of the other elements, most often Mo and W.", "caveats": ["Sm's empty 4f level may really lie below the conduction band, and narrow the gap.", "Holding 4f in the core leaves false steps in formation energy. Beyond La's own error against measurement, our sesquioxides in plain r²SCAN are bound too weakly by 0.4 eV for each Pr, 0.25 for Nd and 0.1 for Sm, and too strongly by up to 0.1 for Tb to Er and 0.2 for Tm.", "The steps are smaller in alloys. The energy above competing phases mostly cancels these steps. A frozen 4f shell overstates the lanthanides' contraction. In our r²SCAN tests against measured cells, insulators' volumes were typically 2% too large with Pr or Nd and 1 to 2% too small with Dy to Tm, against 0.5% too large with Y, La or Lu.", "Our PAW files hold the 4f electrons of Sm in the core, as those of a trivalent ion, so its 4f moments and levels are left out unless a method treats that shell by name."]}, "notes": ["Sm is calculated as trivalent, with its 4f electrons held in the core, so their moment and levels are left out. Its PAW file is pslibrary's, regenerated by Quantum ESPRESSO 7.5's atomic code with an added f projector that was set by agreement with VASP.", "Holding 4f in the core leaves false steps in formation energy. Beyond La's own error against measurement, our sesquioxides in plain r²SCAN are bound too weakly by 0.4 eV for each Pr, 0.25 for Nd and 0.1 for Sm, and too strongly by up to 0.1 for Tb to Er and 0.2 for Tm. Gd's and Lu's, with 4f in the valence, are 0.15 and 0.2 too weak on that scale. The steps are smaller in alloys. The energy above competing phases mostly cancels these steps. A frozen 4f shell overstates the lanthanides' contraction. In our r²SCAN tests against measured cells, insulators' volumes were typically 2% too large with Pr or Nd and 1 to 2% too small with Dy to Tm, against 0.5% too large with Y, La or Lu. Sm's empty 4f level may really lie below the conduction band, and narrow the gap.", "The dispersion term of r²SCAN+D4 can change abruptly with an atom's number of neighbours. As we scaled measured crystals' cells, this put steps of up to 8 meV per atom in the energies of some with In, and of up to 10 meV per atom in the energies of some with Ba. We didn't check this crystal or its elements' references for such a step. One could make its cell and energy wrong."], "structure": {"cell": {"a": 4.308, "b": 19.004, "c": 13.372}, "sites": [["Ba", "4a", 0, 0.1164, 0], ["Ba", "4a", 0, 0.1309, 0.3669], ["Sm", "4a", 0, 0.211, 0.6635], ["In", "4a", 0, 0.4476, 0.245], ["Se", "4a", 0, 0.0482, 0.6327], ["Se", "4a", 0, 0.2908, 0.0202], ["Se", "4a", 0, 0.3143, 0.3145], ["Se", "4a", 0, 0.358, 0.6808], ["Se", "4a", 0, 0.4952, 0.9155]], "relaxed_in": "r²SCAN+D4", "starting_structure": "a measured one from the Crystallography Open Database", "before_relaxation": {"space_group": "Cmc2_1", "cell": {"a": 4.287, "b": 18.805, "c": 13.25}, "sites": [["Ba", "4a", 0, 0.1162, 0], ["Ba", "4a", 0, 0.1312, 0.3675], ["Sm", "4a", 0, 0.2108, 0.6642], ["In", "4a", 0, 0.4486, 0.2447], ["Se", "4a", 0, 0.0481, 0.6324], ["Se", "4a", 0, 0.291, 0.0208], ["Se", "4a", 0, 0.3143, 0.3153], ["Se", "4a", 0, 0.3588, 0.6814], ["Se", "4a", 0, 0.4948, 0.9163]]}}, "values": {"volume_Å3_per_atom": 30.41, "density_g_per_cm3": 5.67, "band_gap_eV": 1.56, "least_direct_gap_eV": 1.56, "magnetic_order_without_4f_moments": "none"}, "measured": ["Measured at 153 K: a = 4.287 Å, b = 18.805 Å and c = 13.250 Å (Yin et al., Inorganic Chemistry, 2012; COD 4329520). The relaxed volume is 2.5% larger. In the measured cell, the relaxed fractional coordinates put every atom within 0.03 Å of its measured place."], "notes_on_the_results": {"notes": ["Relaxed Ba₂SmInSe₅: space group Cmc2_1, 18 atoms in the primitive cell, 30.41 Å³ per atom, 5.67 g/cm³", "Neighbours: Ba1 and Ba2 have 8 Se at 3.27 to 3.89 Å [more Se from 4.63 Å]. Sm has 6 Se at 2.80 to 3.12 Å [SmSe₆ octahedron, uneven bonds, angles 84 to 97°]. In has 4 Se (1 at 2.53, 2 at 2.63 and 1 at 2.70 Å) [InSe₄, with angles of 95, 103, 110 and 120°]. Se1 has 2 In at 2.63 Å (110° apart), 1 Sm at 3.12 Å and 2 Ba at 3.60 and 3.89 Å. Se2 has 2 Sm at 2.88 Å (97° apart) and 3 Ba (2 at 3.32 and 1 at 3.33 Å). Se3 has 1 In at 2.70 Å, 2 Sm at 2.99 Å and 3 Ba (2 at 3.54 and 1 at 3.55 Å). Se4 has 1 Sm at 2.80 Å and 4 Ba (2 at 3.27 and 2 at 3.30 Å). Se5 has 1 In at 2.53 Å and 4 Ba (2 at 3.29 and 2 at 3.35 Å). The shortest Sm–In distance is 3.86 Å.", "Formation energy: −1.931 eV per atom, from bcc Ba (space group Im-3m), rhombohedral Sm (space group R-3m), fcc In (space group Fm-3m, not its usual form) and trigonal Se (space group P3_121).", "Magnetism: no moments survive from a start with parallel spins. Sm's 4f moment is left out, since its 4f electrons are held in the core.", "Band gap (r²SCAN+D4): 1.56 eV, direct, at Γ."]}, "run_times": {"this_calculation": ["The learned potential PET-OMat, first guess at the structure, which DFT may not use (18 atoms): 9 s on 4 vCPUs (AMD EPYC).", "Our DFT code, r²SCAN+D4 single point, 2 runs (18 atoms): 43 s (80 k-points) and 71 s (20 k-points, spin-polarised) on 4 vCPUs.", "Our DFT code, r²SCAN+D4 relaxation (18 atoms, 20 k-points, 6 steps): 22 s on 16 vCPUs (AMD EPYC).", "Our DFT code, r²SCAN+D4 single point with band energies (18 atoms, 20 k-points, bands at 54 k-points): 25 s on 16 vCPUs (AMD EPYC).", "Our DFT code, r²SCAN+D4 single point with band energies (18 atoms, 20 k-points, bands at 5 k-points): 24 s on 4 vCPUs (AMD EPYC).", "Together these used 22 vCPU-minutes."]}}